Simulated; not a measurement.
{"formula": "RbBH4", "space_group": "F-43m", "property": "the elastic constants, and the bulk, shear and Young's moduli", "method": {"name": "small strains, starting from the crystal as relaxed in BEEF-vdW", "program": "VASP 6.6.1", "run_in": "BEEF-vdW", "as_run": ["VASP strained the relaxed crystal, in BEEF-vdW."], "in_general": "The cell is strained slightly along each independent direction, its atoms are relaxed, and the elastic constants are read from the stresses, in the ground state's own method and magnetic order. The moduli are Hill's means for a dense polycrystal at 0 K. They say how a perfect crystal gives at first, and nothing of when it yields or breaks. Our DFT code, VASP or ABINIT gives the forces and stresses, and our own scripts fit the constants to them. Outside our DFT code they also relax the atoms, and they correct VASP's stress for its cutoff.", "caveats": ["At room temperature it is cubic, with its BH₄ ions oriented at random. This is an ordered cubic model, in which they all have the same orientation."]}, "notes": ["VASP strained the relaxed crystal, in BEEF-vdW."], "structure": {"cell": {"a": 7.131}, "sites": [["Rb", "4a", 0, 0, 0], ["B", "4b", 0.5, 0.5, 0.5], ["H", "16e", 0.4007, 0.4007, 0.4007]], "relaxed_in": "BEEF-vdW", "starting_structure": "a calculated one from the Materials Project"}, "values": {"bulk_modulus_in_GPa": 12, "shear_modulus_in_GPa": 7, "Young's_modulus_in_GPa": 18}, "notes_on_the_results": {"notes": ["Elastic constants in GPa (atoms relaxed under strains of about 1%): C₁₁ = 27.8, C₁₂ = 4.5, C₄₄ = 5.2.", "A polycrystal, by Hill's mean: bulk modulus 12.3 GPa, shear modulus 7.2 GPa, Young's modulus 18.1 GPa, Poisson's ratio 0.25."]}, "run_times": {"this_calculation": ["The learned potential PET-OMat, finite-difference Hessian to precondition DFT's relaxation, 2 runs (6 atoms): 11 to 13 s each on 4 vCPUs (Intel Xeon).", "VASP, BEEF-vdW relaxation in a fixed cell for the elastic constants, 2 runs (6 atoms, 6×6×6 k-mesh, 3 steps): 55 to 65 s each on 16 vCPUs (AMD EPYC).", "Together these used 34 vCPU-minutes."]}}